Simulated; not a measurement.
{"material": "amorphous SiO₂/largely crystalline HfO₂ with an oxide layer of 75% Be and 25% Li", "family": "dipole layers between amorphous silica and largely crystalline hafnia", "design": {"dopant": "Li", "codopant": "Be", "share": 75}, "added_cations_1e14_per_cm2": {"Be": 5.44, "Li": 1.81}, "method": "Learned potentials made this structure. NEP89 quenched the two films, and PET-MAD relaxed them, and then, with every mass set to 25 u, melted the middle of the stack at 5000 K, held it at 3200 K for 4.5 ps, cooled it to 1400 K in 9 ps and then to 100 K, and relaxed it. r²SCAN at 500 eV (PAW, Γ point, dipole correction) then relaxed it for up to 12 steps, towards 0.12 eV/Å. Atoms tagged 0 stayed where the potentials put them, and those tagged 2 moved as one body. The undoped stacks' and crystalline oxides' values were calculated beforehand in the DFT code, with the same PAW files. A threshold shift is the vacuum step of a blank, which is the same stack with a layer of HfO₂, less this stack's.", "check_against_measurements": "This method missed its check: for six elements, differences between mean shifts were 0.32 V off, where 0.25 was allowed and predicting no change gives 0.44. That supports a large change's direction, and not its size. The other quantities are unchecked. No measured shift was compared for Be. No measured shift was compared for Li.", "limits": "There is no silicon channel, gate metal or fixed charge, and the layer was put at the interface by hand. The potentials have no explicit long-range electrostatics. PET-MAD's energies favour large dipoles more than r²SCAN's do, so it probably exaggerates differences between layers. The slab's free faces can set its gap. The melt's height is fixed by an assumed volume for each oxide, which the added thickness mostly repeats.", "note": "This is one small glass. Its step scatters from glass to glass by 0.6 to 1.2 V, depending on the layer, so only the mean of many is a prediction. A state's shares are as the DFT code divides it among the atoms, and another division would give other shares.", "zero_of_the_shifts": "The blank only adds HfO₂ to HfO₂, which should shift nothing, yet its vacuum step lies 0.26 ± 0.05 V from that of the stack with no layer, for an unknown cause. So the zero of these shifts is unsure by about that much, and those from the blank were mostly more negative than the measured ones. This layer's mean shift is negative from the blank and positive from the stack with no layer, so the calculation doesn't show which way it moves a threshold.", "threshold_shift_of_all_cells_V": {"mean": -0.21, "standard_error": 0.079, "cells": 128, "mean_from_the_stack_with_no_layer": 0.055}, "r2SCAN": {"vacuum_step_hafnia_less_silica_eV": -0.994, "slab_gap_eV": 3.817, "highest_filled_state_shares": {"Si": 0.05, "O": 0.93, "Hf": 0.0, "Be": 0.0, "Li": 0.01}, "lowest_empty_state_shares": {"Si": 0.0, "O": 0.39, "Hf": 0.61, "Be": 0.0, "Li": 0.0}, "threshold_shift_V": -0.402, "largest_force_left_eV_per_angstrom": 0.47, "dopants": {"Be": {"effective_coordination_number": 3.4, "oxygen_bond_angstrom": 1.621, "share_of_its_oxygens_on_Si": 0.33, "share_of_its_oxygens_on_Hf": 0.83}, "Li": {"effective_coordination_number": 2.49, "oxygen_bond_angstrom": 1.904, "share_of_its_oxygens_on_Si": 0.8, "share_of_its_oxygens_on_Hf": 0.2}}, "Si_O_Si_bridges": 43, "oxygens_on_one_Si": 10, "O_O_bonds": 0}, "structure_from_the_learned_potentials": {"cell_angstrom": [10.5, 10.5, 27.0], "elements": "Si O O Si O O O O O O O O O O Si O O O O Si O Si O Si O O O Si O O Si O Si Si O O O O O Si O O Si Si Si Si Si O O O O O O Si Si O O O Si Si Si Si O O O O O O Si Si O O O O Hf O O Hf Hf O O Hf O O O O O Hf Hf O O Hf Hf O O Hf O O O O O Hf O O O Hf Hf Hf O O Hf O O O Hf O O O O O O O O Hf O Hf Hf Hf Hf O O O O O O O O Hf Hf Hf Hf O O O O O O Be O Be O O O Be Be Be Li Be Li", "tags": "100111110011010010000000101011011001100100010100000110010011110011111001221221222221111112221121211121212221121212221122112211212111221212221111111111111111111", "positions_angstrom": [[5.184, 4.653, 9.437], [6.033, 1.217, 6.056], [3.886, 8.082, 8.372], [2.475, 4.071, 10.817], [1.111, 3.261, 10.384], [10.293, 6.976, 11.501], [0.009, 1.006, 8.831], [6.278, 3.442, 9.575], [4.447, 2.524, 7.783], [1.002, 2.716, 5.02], [3.178, 3.32, 12.125], [8.052, 2.019, 11.006], [8.086, 0.843, 7.742], [1.492, 7.676, 9.514], [3.244, 1.565, 8.313], [6.092, 9.52, 7.589], [2.003, 5.599, 11.122], [9.304, 9.105, 7.791], [6.905, 5.936, 5.785], [1.547, 9.244, 5.623], [5.449, 5.414, 8.035], [9.769, 4.477, 8.252], [0.288, 3.91, 7.152], [2.596, 6.413, 5.746], [4.372, 2.057, 14.058], [10.462, 9.365, 5.344], [8.713, 10.155, 10.108], [6.982, 0.121, 6.759], [3.431, 9.87, 12.152], [3.648, 4.124, 9.672], [2.14, 1.703, 5.634], [7.853, 4.612, 11.264], [6.468, 5.173, 11.928], [4.805, 9.402, 8.56], [7.857, 9.764, 5.69], [8.908, 3.394, 9.057], [0.286, 2.559, 14.747], [8.753, 5.523, 7.562], [1.642, 5.239, 5.148], [4.639, 2.653, 12.553], [5.622, 3.816, 5.884], [9.032, 7.354, 5.728], [8.516, 5.862, 5.998], [8.955, 0.715, 11.312], [4.952, 2.414, 6.232], [0.9, 1.662, 10.056], [9.152, 8.893, 6.156], [4.192, 6.049, 5.727], [2.104, 0.169, 5.082], [2.278, 7.878, 5.041], [9.487, 4.816, 5.137], [2.5, 1.399, 9.764], [2.731, 4.08, 15.738], [5.515, 5.344, 6.399], [2.284, 7.912, 8.124], [5.212, 9.641, 10.145], [2.138, 6.531, 7.301], [2.01, 1.713, 7.27], [9.205, 0.022, 8.609], [1.078, 7.778, 14.698], [0.711, 6.465, 10.359], [7.777, 3.369, 10.207], [3.814, 0.082, 8.15], [1.738, 9.137, 7.227], [0.099, 5.426, 9.275], [0.078, 1.082, 11.356], [5.498, 5.658, 10.696], [5.118, 1.387, 11.654], [4.892, 10.239, 11.646], [0.465, 4.179, 5.562], [3.65, 2.209, 5.285], [5.962, 9.572, 12.759], [7.259, 10.079, 21.914], [2.011, 3.068, 21.931], [7.134, 7.743, 16.94], [2.011, 10.072, 21.919], [4.454, 6.565, 21.98], [1.916, 4.786, 17.823], [5.883, 3.068, 20.44], [9.698, 3.072, 21.977], [7.258, 3.075, 21.907], [0.638, 10.073, 20.448], [9.7, 6.575, 21.971], [8.753, 8.837, 17.315], [8.254, 3.374, 17.23], [7.91, 6.04, 16.568], [6.879, 1.418, 15.647], [7.493, 10.39, 14.393], [6.856, 4.815, 17.705], [2.011, 6.575, 21.93], [4.454, 3.063, 21.975], [0.64, 3.074, 20.456], [3.935, 5.802, 15.518], [5.721, 3.87, 12.624], [10.024, 4.822, 20.162], [5.749, 7.806, 13.851], [2.047, 8.32, 19.968], [1.069, 9.998, 18.348], [6.156, 10.232, 17.948], [5.286, 10.089, 15.337], [7.295, 8.322, 19.963], [2.452, 2.238, 14.976], [10.022, 8.324, 20.156], [0.977, 6.613, 18.378], [2.05, 4.825, 19.975], [8.553, 8.323, 21.545], [3.303, 1.315, 21.553], [7.281, 1.437, 17.706], [6.131, 6.615, 18.346], [7.297, 4.83, 19.959], [2.248, 8.165, 17.91], [4.454, 10.065, 21.978], [9.26, 1.112, 17.506], [9.7, 10.073, 21.971], [8.55, 1.323, 21.542], [7.294, 1.323, 19.956], [1.463, 1.358, 16.542], [5.94, 2.903, 18.288], [10.022, 1.326, 20.158], [4.767, 1.316, 20.156], [5.228, 4.475, 16.5], [5.396, 7.293, 15.79], [4.772, 4.819, 20.165], [3.303, 8.315, 21.553], [1.654, 8.546, 13.449], [10.109, 2.892, 16.687], [8.55, 4.822, 21.545], [2.738, 1.164, 18.024], [5.884, 10.069, 20.445], [3.281, 3.193, 18.192], [4.161, 1.717, 16.473], [10.15, 6.994, 14.655], [2.047, 1.328, 19.968], [4.771, 8.316, 20.162], [3.24, 6.453, 17.323], [7.26, 6.574, 21.924], [0.279, 4.796, 16.463], [0.641, 6.573, 20.453], [5.889, 6.569, 20.45], [3.306, 4.816, 21.558], [10.176, 9.959, 16.814], [7.467, 8.495, 14.872], [0.7, 3.15, 18.349], [3.59, 9.788, 17.634], [8.458, 0.206, 12.721], [4.181, 6.588, 13.649], [1.899, 6.377, 14.994], [5.184, 1.193, 15.32], [1.213, 8.635, 16.121], [4.982, 10.013, 16.9], [6.852, 6.401, 12.905], [1.66, 0.69, 13.829], [9.594, 0.119, 14.973], [0.406, 5.799, 15.348], [4.587, 3.165, 17.283], [0.182, 1.05, 14.26], [2.6, 6.942, 12.558], [2.249, 9.933, 13.098], [9.201, 6.877, 12.908]]}, "structure_after_r2SCAN": {"cell_angstrom": [10.5, 10.5, 27.0], "elements": "Si O O Si O O O O O O O O O O Si O O O O Si O Si O Si O O O Si O O Si O Si Si O O O O O Si O O Si Si Si Si Si O O O O O O Si Si O O O Si Si Si Si O O O O O O Si Si O O O O Hf O O Hf Hf O O Hf O O O O O Hf Hf O O Hf Hf O O Hf O O O O O Hf O O O Hf Hf Hf O O Hf O O O Hf O O O O O O O O Hf O Hf Hf Hf Hf O O O O O O O O Hf Hf Hf Hf O O O O O O Be O Be O O O Be Be Be Li Be Li", "tags": "100111110011010010000000101011011001100100010100000110010011110011111001221221222221111112221121211121212221121212221122112211212111221212221111111111111111111", "positions_angstrom": [[5.152, 4.657, 9.423], [6.033, 1.217, 6.056], [3.886, 8.082, 8.372], [2.414, 4.098, 10.67], [1.108, 3.345, 10.034], [10.146, 7.006, 11.383], [0.022, 1.006, 8.698], [6.253, 3.455, 9.584], [4.447, 2.524, 7.783], [1.002, 2.716, 5.02], [3.03, 3.252, 11.955], [7.976, 2.034, 11.051], [8.086, 0.843, 7.742], [1.493, 7.715, 9.521], [3.244, 1.565, 8.313], [6.092, 9.52, 7.589], [1.915, 5.596, 11.056], [9.304, 9.105, 7.791], [6.905, 5.936, 5.785], [1.547, 9.244, 5.623], [5.449, 5.414, 8.035], [9.769, 4.477, 8.252], [0.288, 3.91, 7.152], [2.596, 6.413, 5.746], [4.112, 1.773, 13.861], [10.462, 9.365, 5.344], [8.771, 10.238, 10.119], [6.982, 0.121, 6.759], [3.732, 9.352, 12.348], [3.606, 4.158, 9.561], [2.14, 1.703, 5.634], [7.701, 4.615, 11.391], [6.256, 5.154, 12.008], [4.805, 9.402, 8.56], [7.857, 9.764, 5.69], [8.898, 3.465, 9.157], [0.018, 2.018, 14.477], [8.753, 5.523, 7.562], [1.642, 5.239, 5.148], [4.443, 2.53, 12.45], [5.622, 3.816, 5.884], [9.032, 7.354, 5.728], [8.516, 5.862, 5.998], [9.055, 0.856, 11.26], [4.952, 2.414, 6.232], [0.912, 1.738, 9.866], [9.152, 8.893, 6.156], [4.192, 6.049, 5.727], [2.104, 0.169, 5.082], [2.278, 7.878, 5.041], [9.487, 4.816, 5.137], [2.506, 1.392, 9.754], [2.485, 3.614, 15.527], [5.515, 5.344, 6.399], [2.284, 7.912, 8.124], [5.248, 9.564, 10.123], [2.138, 6.531, 7.301], [2.01, 1.713, 7.27], [9.214, 0.027, 8.587], [0.933, 7.313, 14.449], [0.642, 6.509, 10.307], [7.724, 3.419, 10.277], [3.814, 0.082, 8.15], [1.738, 9.137, 7.227], [0.098, 5.506, 9.177], [0.12, 1.309, 11.199], [5.372, 5.634, 10.707], [4.916, 1.271, 11.515], [4.983, 10.123, 11.626], [0.465, 4.179, 5.562], [3.65, 2.209, 5.285], [6.215, 9.649, 12.64], [6.979, 9.52, 21.644], [1.731, 2.508, 21.661], [6.882, 7.338, 16.865], [1.731, 9.513, 21.649], [4.174, 6.006, 21.71], [1.645, 4.25, 17.527], [5.603, 2.509, 20.17], [9.418, 2.512, 21.707], [6.978, 2.516, 21.637], [0.358, 9.514, 20.177], [9.42, 6.016, 21.701], [8.625, 8.205, 17.221], [7.95, 2.808, 16.886], [7.587, 5.612, 16.312], [6.557, 0.801, 15.326], [7.586, 10.068, 14.131], [6.616, 4.317, 17.403], [1.731, 6.016, 21.66], [4.174, 2.503, 21.705], [0.36, 2.515, 20.186], [3.736, 5.381, 15.325], [5.516, 3.763, 12.599], [9.744, 4.263, 19.892], [5.278, 7.86, 13.915], [1.767, 7.761, 19.697], [0.839, 9.476, 18.12], [5.924, 9.594, 17.532], [4.611, 9.578, 15.02], [7.015, 7.763, 19.692], [2.136, 1.775, 14.74], [9.742, 7.765, 19.886], [0.718, 6.068, 18.099], [1.77, 4.266, 19.704], [8.273, 7.764, 21.274], [3.023, 0.756, 21.282], [6.982, 0.891, 17.417], [5.849, 6.06, 18.12], [7.017, 4.271, 19.688], [2.026, 7.608, 17.672], [4.174, 9.506, 21.708], [8.937, 0.547, 17.164], [9.42, 9.514, 21.7], [8.27, 0.764, 21.271], [7.014, 0.764, 19.686], [1.205, 0.861, 16.307], [5.668, 2.361, 18.008], [9.742, 0.767, 19.887], [4.487, 0.757, 19.886], [4.987, 3.983, 16.224], [5.051, 7.054, 15.751], [4.492, 4.26, 19.895], [3.023, 7.756, 21.283], [1.635, 8.126, 13.285], [9.834, 2.36, 16.398], [8.27, 4.263, 21.274], [2.495, 0.654, 17.769], [5.604, 9.509, 20.175], [3.024, 2.676, 17.948], [3.912, 1.22, 16.233], [9.986, 6.566, 14.365], [1.767, 0.768, 19.698], [4.491, 7.757, 19.892], [3.02, 5.913, 17.143], [6.98, 6.015, 21.653], [-0.004, 4.272, 16.149], [0.361, 6.014, 20.183], [5.609, 6.01, 20.18], [3.026, 4.257, 21.288], [9.966, 9.382, 16.647], [7.124, 8.33, 14.871], [0.402, 2.633, 18.071], [3.336, 9.262, 17.464], [8.946, 0.354, 12.762], [3.99, 6.35, 13.563], [1.695, 5.896, 14.816], [4.85, 0.671, 15.031], [1.041, 8.134, 15.897], [4.629, 9.385, 16.594], [6.566, 6.403, 12.955], [1.506, 0.255, 13.486], [9.557, -0.556, 14.762], [0.175, 5.342, 15.096], [4.319, 2.659, 17.009], [-0.12, 0.512, 13.807], [2.725, 6.849, 12.289], [2.277, 9.503, 13.009], [8.955, 6.506, 12.674]]}, "run_times": ["melt and quench of 2 cells with the learned potential PET-MAD, 64 runs (159 atoms): 2,230 to 5,603 s each on 4 vCPUs (AMD EPYC, Intel Xeon).", "r²SCAN relaxation, 128 runs (159 atoms): 107 to 1,411 s each on 16 vCPUs (AMD EPYC, Intel Xeon).", "HSE06 single point, 4 runs (159 atoms): 487 to 757 s each on 16 vCPUs (AMD EPYC, Intel Xeon)."]}